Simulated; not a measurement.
{"formula": "Na2CoCl2F2", "space_group": "C2/m", "property": "refractive index and optical absorption", "method": {"name": "r²SCAN+U by independent particles, moved to HSE06's gap, without excitons, local fields, phonons or spin–orbit coupling", "program": "dft", "known_error": "We have no test on magnets, and in our tests on 54 other crystals with direct gaps over 1.2 eV, it missed the refractive index measured below the gap by 3% on average."}, "notes": ["In a magnet one shift for all transitions is crude, and those within an ion's own shell, which colour many such crystals, are missing.", "The onsets share the error of HSE06's gap. In our tests on 44 magnetic insulators of 3d metals, HSE06 missed the measured gap, mostly an edge of absorption, by 0.7 eV on average, and was usually too wide.", "Coordinates of k are in the reciprocal axes of the conventional cell.", "The remaining notes are on the crystal's structure and ground state.", "In our tests on five chlorides and bromides, the gap in r²SCAN with a U was up to 1.5 eV too narrow. We have tested no fluoride, whose gap may be several eV too narrow.", "r²SCAN+U can choose the wrong magnetic order, or give one to a crystal that really has none."], "caution": "The crystal's structure or ground state is in some doubt; see the notes after the results.", "structure": {"cell": {"a": 11.842, "b": 3.647, "c": 6.403, "beta": 119.66}, "sites": [["Na", "4i", 0.2108, 0, 0.6756], ["Co", "2a", 0, 0, 0], ["Cl", "4i", 0.4232, 0, 0.1682], ["F", "4i", 0.1707, 0, 0.2938]], "relaxed_in": "r²SCAN+U (U = 2.3 eV on Co)", "starting_structure": "a calculated one from the Alexandria database"}, "values": {"refractive_index_at_long_wavelengths": 1.59, "electronic_permittivity": 2.54, "refractive_index_at_589_nm": 1.61, "refractive_index_at_589_nm_by_polarisation": {"at 59° from a": 1.57, "at 29° from c": 1.63, "along b": 1.64}, "birefringence_at_long_wavelengths": 0.072, "birefringence_at_589_nm": 0.078, "abbe_number": 49, "onset_of_direct_absorption_at_1_per_μm_eV": 5.76, "onset_above_band_gap_eV": 1.06, "onset_of_direct_absorption_at_10_per_μm_eV": 5.83, "direct_absorption_at_589_nm_per_μm": 0, "efficiency_of_an_ideal_solar_cell_0.5_μm_thick_by_direct_absorption_percent": 0.0}, "ground_state": {"method": "r²SCAN+U", "program": "dft", "energy_above_hull_meV_per_atom": 21, "magnetic_order": "ferromagnetic", "kind_of_order_is_decided_in_this_method": false}, "notes_on_the_results": {"notes": ["Every transition is moved up by 1.10 eV, which makes the least direct gap 4.70 eV, as in HSE06. That is also its band gap.", "The transition across r²SCAN+U's least direct gap, at the zone-boundary point k = (0.5, 0.5, 0), is forbidden or nearly so: its Kane energy 2|p|²/m is under 0.01 eV. The first transition at that point whose mean Kane energy is 1 eV or more lies 2.95 eV higher.", "Direct absorption that is under 1 per μm, but can still matter in a thick piece, begins at the least direct gap of 4.70 eV.", "Some polarisation reaches 1 per μm at 5.58 eV, and at 5.84 eV all of them do, a spread of 0.26 eV. The first polarisation lies at 17° from a and the last at 45° from a, 28° apart. In between, the strongest absorption falls back to 0.60 per μm, at 5.72 eV.", "Up to 12 eV, the mean ε₂, smoothed by 0.1 eV, has 5 peaks, of which the lowest in energy and the most prominent are 0.39 at 5.9 eV, 1.4 at 7.1 eV, 1.4 at 7.7 eV and 3.1 at 10.9 eV.", "The remaining notes are on the crystal's structure and ground state.", "The magnetic order is undecided, since the lowest states are too close to rank with confidence."]}, "run_times": {"this_property": ["HSE06 single point with band energies (7 atoms, 45 k-points, bands at 7 k-points, spin-polarised): 20 s on 16 vCPUs (Intel Xeon).", "r²SCAN+U single point with independent-particle optics (7 atoms, 300 k-points, 150-point k-mesh for the optics, 63 bands, k·p interpolation between the k-points, spin-polarised): 66 s on 4 vCPUs (Intel Xeon).", "r²SCAN+U single point with independent-particle optics (7 atoms, 300 k-points, 1 k-point for the optics, 19 empty bands, spin-polarised): 85 s on 4 vCPUs (Intel Xeon).", "Together these used 15 vCPU-minutes."]}}